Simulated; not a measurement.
{"step": "Ni(tmeda)Cl2* → Ni(tmeda)Cl* + Cl*", "covered_by": "CH3*, 8 in the cell, or 5.2 a nm²", "abbreviations": {"tmeda": "tetramethylethylenediamine, C6H16N2"}, "face": "NiSi(111)", "about": "Part of a network of reactions for the thermal atomic layer deposition of NiSi on itself. The slab was cut from the crystal at rev-vdW-DF2's lattice (a = 5.156, b = 3.364, c = 5.600 Å), and is 8.2 Å thick, with its lowest 57% of atoms held and Ni and Si outermost. In rev-vdW-DF2 it had the lowest surface energy, by only 1 to 3%, of 39 endings of 9 low-index faces that aren't polar, each in its smallest cell, at chemical potentials midway between those of the film's equilibria with its two neighbouring solids. In rev-vdW-DF2's tests of this slab with Cl, CO and an adatom, a finer k-mesh than the energies' moved an energy of adsorption by up to 0.01 eV (0.8%), a wider cell (where the site was the same) by 0.009 eV (0.7%), and more held layers by 0.03 eV (2.3%), where the percentages are of those energies' mean size.", "method": "Plane-wave PAW DFT in our DFT code. rev-vdW-DF2 made the structures and vibrations, from starts that learned potentials proposed, and r²SCAN+rVV10, optB88-vdW and RPBE are single points on those structures. optB88-vdW is close kin to rev-vdW-DF2, so their agreement shows little. RPBE has no dispersion, so it binds large fragments too weakly, to the slab and to each other. A star marks what is adsorbed. Energies are electronic, with no zero-point energy unless they say so. PET-MAD ran with D3 dispersion. The slab is Ni56Si64, with its lowest 68 atoms held, in a cell of 1.54 nm² by 30 Å, with a dipole correction. Its k-mesh is 2×2 shifted for structures and 3×3 shifted for energies, which are extrapolated from a Gaussian smearing of 0.2 eV. Each energy had a search for lower electronic states. rev-vdW-DF2's also tested for a magnet, and the other methods have spin only where it found one. In a bond or a structure the slab's atoms are marked (s) and the layer's (l), and z is from the slab's highest atom under the layer alone. Atoms count as bonded within 1.22 times the sum of their covalent radii plus 0.1 Å, and hollows of different stacking aren't told apart. Wavenumbers are with the slab held still, so by the reduced mass the stretch of a bond to one of its atoms is too low, by up to about half where that atom is much the lighter. The layer is held still too, so the stretch of a heavy atom's bond to one of its light atoms can be several times too low. The layer's copies are spectators, and whatever the equation names is added to them. Every structure has that same count, which stay whole on the slab but are arranged anew, and its energy is taken against the layer alone, as its own search arranged it, which needn't be the lowest way. What is added can squeeze the spectators into the rest of a small cell, which can cost more than on a wide face at this coverage. Only a metal atom that is added, bare or in a complex, may bond to spectators, and not if one of its ligands is their like. Any other bond to one counts as another species, and so as another step. Whether such a layer would form, or last at a process's temperature, isn't tested here. Each reactant and product is at its lowest found, in a cell of its own with the whole layer. But Ni(tmeda)Cl2* was sought by landing the free molecule, so a lower form may lie behind a barrier. A path may pass through such a form, and the values still count from the given one.", "the_layer_alone_in_rev-vdW-DF2": {"copies_by_their_bonds": {"C to 1 Si": 8}}, "search": "The learned potential PET-MAD began 18 scans and 40 guesses with the bonds half made, tried tops in 112 further arrangements of the spectators, and refined the lowest. DFT tried 4 of its lowest paths, and a lower one may exist. Moves between sites, of the spectators too, are taken to be faster than the step.", "known_errors": ["Against 15 barriers of small molecules on Ru, Rh, Ir and NiAl, derived from measurements (three are those of functionals that match molecular beams, one of them RPBE), the mean absolute error was 0.41 eV (46% of the mean size) in rev-vdW-DF2, 0.50 (55%) in r²SCAN+rVV10, 0.35 (39%) in optB88-vdW and 0.16 (18%) in RPBE. On average rev-vdW-DF2 put the 7 from the gas 0.56 eV (77%) too low, the 5 splittings on the surface 0.29 eV (31%) too low and the 3 recombinations 0.28 eV (22%) too high. In rev-vdW-DF2, 29 differences between them of over 0.2 eV (0.87 on average) were 58% off, and 86% had the right sign. So rev-vdW-DF2 missed our pass mark (0.2 eV and 25%, with differences under 50% off and 85% right in sign). RPBE met it. Trends between faces are barely tested. No measured case had a halogen, a precursor or a large ligand, or was on Mo or a silicide.", "In all 26 whole reactions that were checked against tabulated enthalpies (of metal halides, carbonyls and RuO₄), all four methods put the way from the gaseous precursor to the film too far uphill, by a mean 1.6 to 1.9 eV a molecule (47% to 57% of the mean size). Their spread doesn't show this error, and how it's shared among the steps is unknown.", "That check is of clean faces. Among spectators only two values were checked, water's binding among O on Ru and CO's barrier to burning among O on Rh (with 0.44 of a layer, against the measured 0.5), and the mean absolute error was 0.18 eV (20% of the mean size) in rev-vdW-DF2, 0.33 (37%) in r²SCAN+rVV10, 0.18 (21%) in optB88-vdW and 0.27 (30%) in RPBE. These are too few for a pass.", "A lower arrangement may exist. A fragment that is no step's reactant has seldom had such a start.", "Of 161 random states and tops on covered faces, a search twice as long from another seed found one lower by over 0.1 eV for 29 (18%), by 1.12 eV at most, and only a higher one for 25. It found one for 1 of the 2 that had none.", "In 14 random cases with no spin in the narrower cells, VASP's r²SCAN+rVV10 gave the saddles' heights over their two ends within 0.008 eV of this program's on average (1.0% of their mean size), and 0.04 eV at worst."], "outcome": "The top is a saddle that was converged on DFT's forces, with a negative curvature along its mode. DFT relaxations from its two sides gave the structures before and after it. Those could stop at 0.05 eV/Å, so either may be a shelf and no true minimum. It's the highest point of a path of several stages, not all of which DFT followed. The reactants are still whole on both sides of this saddle, so it only changes how they're bound. A further search went on from there towards the products, and its top lies 0.19 eV lower in rev-vdW-DF2.", "top_above_the_reactants_eV": {"covered": {"r²SCAN+rVV10": 0.73, "optB88-vdW": 0.99, "RPBE": 1.56}, "clean": {"rev-vdW-DF2": 0.11, "r²SCAN+rVV10": 0.17, "optB88-vdW": 0.11, "RPBE": 0.06}}, "top_above_the_free_molecule_eV": {"covered": {"r²SCAN+rVV10": 0.64, "optB88-vdW": 0.17, "RPBE": 2.23, "signs": "agree"}, "clean": {"rev-vdW-DF2": -2.1, "r²SCAN+rVV10": -2.01, "optB88-vdW": -2.24, "RPBE": -0.44}}, "rise_of_the_top_from_the_clean_face_eV": {"r²SCAN+rVV10": 2.65, "optB88-vdW": 2.42, "RPBE": 2.66, "signs": "agree"}, "rates": {"about": "By transition-state theory, at kT/h over the highest in free energy of the top and the two sides, with no tunnelling, diffusion or count of equivalent paths. Where two fragments meet, a constant is per site, and is to be multiplied by both coverages. The adsorbate's atoms vibrate harmonically on a rigid slab, with imaginary modes and those under 50 cm⁻¹ raised to that, which understates the entropy of what is loosely bound. They leave out the layer's own vibrations and the entropy of its arrangements. The products apart have no energy here, so no rise to them is counted.", "°C": [200, 300, 400], "forward": {"rev-vdW-DF2_zero_point_change_to_the_top_eV": -0.05, "rev-vdW-DF2_prefactor_over_the_top_at_300_°C_per_s": "4.7e+12", "log10_rate_constant_per_s": {"rev-vdW-DF2": [2.5, 4.3, 5.6], "r²SCAN+rVV10": [5.3, 6.6, 7.6], "optB88-vdW": [2.6, 4.4, 5.6], "RPBE": [-3.5, -0.6, 1.4], "range": [8.8, 7.2, 6.2], "range_without_RPBE": [2.8, 2.3, 2.0]}}, "from_the_gas": {"about": "Of an ideal gas that is trapped at every collision, and then either leaves or takes this step, on 15 sites a nm². It assumes a free way to where the path begins, which may be a ready hole in the layer, so the real chance may be orders of magnitude lower.", "collisions_per_site_and_s_at_10_Pa": [5200.0, 4700.0, 4300.0], "log10_chance_per_collision_if_the_way_in_is_free": {"rev-vdW-DF2": [-9.0, -8.1, -7.5], "r²SCAN+rVV10": [-11.7, -10.4, -9.4], "optB88-vdW": [-6.7, -6.2, -5.9], "RPBE": [-28.6, -24.3, -21.3], "range": [21.9, 18.1, 15.4], "range_without_RPBE": [5.0, 4.2, 3.5]}}}, "in_rev-vdW-DF2": {"apart": {"Ni(tmeda)Cl2*": "no bond to the slab"}, "along_the_path": {"before": {"eV_against_the_top_on_the_structures_mesh": -0.69, "parting_Ni1–Cl26_Å": 2.26, "bonded": "Cl to 1 Ni; Cl to 1 Si"}, "top": {"eV_against_the_top_on_the_structures_mesh": 0.0, "parting_Ni1–Cl26_Å": 2.29, "bonded": "Cl to 1 Ni"}, "after": {"eV_against_the_top_on_the_structures_mesh": -0.21, "parting_Ni1–Cl26_Å": 2.27, "bonded": "Ni to 1 Si; Cl to 1 Ni"}}, "at_the_top": {"bonds_to_the_slab_Å": {"Cl26–Ni(s)": [2.4]}, "own_bonds_Å": {"Ni1–N6": 2.12, "C2–N6": 1.48, "N6–C7": 1.48, "N6–C11": 1.48, "C11–C14": 1.52, "Ni1–N17": 2.11, "C14–N17": 1.48, "N17–C18": 1.48, "N17–C22": 1.48, "Ni1–Cl26": 2.29, "Ni1–Cl27": 2.22}, "bader_charge_e": -0.28, "bader_charges_e": {"Ni1": 0.71, "C2": 0.3, "N6": -0.94, "C7": 0.31, "C11": 0.31, "C14": 0.31, "N17": -0.94, "C18": 0.3, "C22": 0.29, "Cl26": -0.57, "Cl27": -0.62}, "work_function_eV": {"the_layer_alone": 4.12, "with_it": 3.09}, "moment_of_the_cell_μB": 1.3, "wavenumbers_cm-1": "42i 35 44 57 64 73 80 98 121 142 158 165 181 199 203 210 235 249 267 273 283 294 301 372 391 428 441 453 473 573 757 786 922 938 989 999 1005 1025 1039 1078 1081 1104 1141 1164 1196 1227 1234 1262 1268 1330 1360 1386 1388 1410 1416 1423 1427 1430 1437 1441 1443 1447 1451 1457 1458 2877 2880 2882 2886 2888 2902 2974 3000 3002 3005 3008 3026 3042 3049 3050 3071", "to_the_nearest_spectators_Å": ["Cl27–H(l) 2.38", "Ni1–H(l) 2.38", "H5–H(l) 2.58"], "structure_Å": "Ni1 0.00 0.00 3.39; C2 -2.41 -1.22 4.81; H3 -3.06 -0.42 4.45; H4 -2.85 -1.65 5.74; H5 -2.35 -2.00 4.04; N6 -1.06 -0.70 5.08; C7 -0.23 -1.78 5.66; H8 -0.20 -2.62 4.95; H9 0.79 -1.42 5.81; H10 -0.65 -2.13 6.62; C11 -1.13 0.46 5.99; H12 -1.93 0.33 6.75; H13 -0.18 0.53 6.54; C14 -1.36 1.73 5.19; H15 -1.45 2.61 5.87; H16 -2.30 1.65 4.62; N17 -0.27 1.93 4.22; C18 0.96 2.39 4.90; H19 1.75 2.55 4.15; H20 0.76 3.34 5.43; H21 1.33 1.64 5.60; C22 -0.65 2.94 3.21; H23 0.12 2.98 2.42; H24 -0.75 3.94 3.67; H25 -1.60 2.66 2.74; Cl26 -0.43 -1.86 2.12; Cl27 2.14 0.11 2.80; Ni(s) -0.48 -1.25 -0.19; H(l) 2.58 2.37 2.19; H(l) -1.87 0.66 2.07; H(l) -4.28 -2.37 2.36"}}, "notes": ["Each method takes the free molecule at its own lowest spin, with 0 unpaired electrons in rev-vdW-DF2, but 2 in r²SCAN+rVV10 and 2 in RPBE. On the surface they all began from rev-vdW-DF2's spin, so one that favours another may bind it too weakly, by up to several tenths of an eV.", "Ni(tmeda)Cl2* is bound differently on the clean face (Ni to 1 Si; Cl to 1 Si (×2)), so the two faces' values are of unlike states.", "In RPBE the reactant lies above the free molecule at this structure, so barriers and rates from that state mean little there."], "doubts": ["Some of these results are doubtful; see the notes after them."], "notes_on_the_results": {"doubts": ["On PET-MAD 17 of 112 starts of Ni(tmeda)Cl2* on the clean face broke up, so it may split as it lands. Its state is only the lowest that stayed whole."]}, "run_times": ["a search for a fragment's layers with the learned potential PET-MAD (200 atoms): 7,613 s on 16 vCPUs (AMD EPYC).", "anneals by molecular dynamics, and relaxations with a learned potential, and not DFT (152 atoms): 76 s on one shared H100.", "relaxations with a learned potential, and not DFT (152 atoms): 1 s on one shared H100.", "rev-vdW-DF2 relaxation of a slab in our DFT code, 4 runs (152 atoms): 184 to 346 s each on 16 vCPUs (AMD EPYC, Intel Xeon).", "rev-vdW-DF2 single point on a slab in our DFT code, with a search for lower electronic states, 3 runs (152 atoms): 53 to 969 s each on 16 vCPUs (AMD EPYC, Intel Xeon).", "a search for a fragment's poses with the learned potential PET-MAD (147 atoms): 1,884 s on 16 vCPUs (AMD EPYC).", "a search for a step's saddles with the learned potential PET-MAD, 3 runs (147 to 179 atoms): 2,157 to 5,760 s each on 16 vCPUs (AMD EPYC, Intel Xeon).", "a search for a fragment's poses among spectators with the learned potential PET-MAD (179 atoms): 1,091 s on 16 vCPUs (Intel Xeon).", "rev-vdW-DF2 search for a saddle and its ends in our DFT code, with the learned potential PET-MAD choosing the steps, 2 runs (179 atoms): 10,226 to 15,408 s each on 16 vCPUs (Intel Xeon).", "r²SCAN+rVV10 single point on a slab in our DFT code, with a search for lower electronic states (152 atoms): 402 s on 16 vCPUs (Intel Xeon).", "optB88-vdW single point on a slab in our DFT code, with a search for lower electronic states (152 atoms): 94 s on 16 vCPUs (AMD EPYC).", "RPBE single point on a slab in our DFT code, with a search for lower electronic states (152 atoms): 92 s on 16 vCPUs (AMD EPYC).", "rev-vdW-DF2 single point on a slab in our DFT code, with a search for lower electronic states (179 atoms): 517 s on 32 vCPUs (Intel Xeon).", "r²SCAN+rVV10 single point on a slab in our DFT code, with a search for lower electronic states (179 atoms): 1,186 s on 32 vCPUs (Intel Xeon).", "optB88-vdW single point on a slab in our DFT code, with a search for lower electronic states (179 atoms): 453 s on 32 vCPUs (Intel Xeon).", "RPBE single point on a slab in our DFT code, with a search for lower electronic states (179 atoms): 344 s on 32 vCPUs (Intel Xeon).", "rev-vdW-DF2 force constants of an adsorbate by finite differences in our DFT code, 5 runs (179 atoms): 2,315 to 3,841 s each on 16 vCPUs (Intel Xeon)."]}